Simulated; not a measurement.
{"formula": "HoPt2", "space_group": "Fd-3m", "property": "relaxed structure and ground state", "method": {"name": "SCAN", "program": "VASP 6.6.1", "in_general": "The crystal is relaxed with density functional theory in VASP, a plane-wave PAW code, using SCAN, a meta-GGA functional, with spin. DFT starts from a learned potential's guess (PET-MAD or PET-OMat) where that lies near the starting structure, and from the starting structure too where the guess goes far. A few collinear magnetic orders are tried wherever a moment survives, and the relaxation keeps the starting symmetry unless such an order lowers it. All this is at 0 K, for perfectly ordered crystals, without zero-point energy, spin–orbit coupling, a Hubbard U or long-range dispersion forces. VASP gives the energies, forces and stresses, and our own optimiser moves the atoms and the cell, with the stress corrected for the finite cutoff.", "caveats": ["Holding 4f in the core can leave false steps in formation energy against La and Lu, which keep it in the valence. We haven't measured them in SCAN. A frozen 4f shell overstates the lanthanides' contraction. In our r²SCAN tests against measured cells, insulators' volumes were typically 2% too large with Pr or Nd and 1 to 2% too small with Dy to Tm, against 0.5% too large with Y, La or Lu.", "Our PAW files hold the 4f electrons of Ho in the core, as those of a trivalent ion, so its 4f moments and levels are left out unless a method treats that shell by name."]}, "notes": ["Ho is calculated as trivalent, with its 4f electrons held in the core, so their moment and levels are left out.", "Holding 4f in the core can leave false steps in formation energy against La and Lu, which keep it in the valence. We haven't measured them in SCAN. A frozen 4f shell overstates the lanthanides' contraction. In our r²SCAN tests against measured cells, insulators' volumes were typically 2% too large with Pr or Nd and 1 to 2% too small with Dy to Tm, against 0.5% too large with Y, La or Lu."], "values": {"volume_Å3_per_atom": 17.86, "density_g_per_cm3": 17.21, "formation_energy_eV_per_atom": -1.331, "band_gap_eV": 0.0, "magnetic_order_without_4f_moments": "none"}, "structure": {"origin_choice": 2, "cell": {"a": 7.539}, "sites": [["Ho", "8a", 0.125, 0.125, 0.125], ["Pt", "16d", 0.5, 0.5, 0.5]], "relaxed_in": "SCAN", "starting_structure": "a measured one from the Crystallography Open Database", "before_relaxation": {"space_group": "Fd-3m", "origin_choice": 2, "cell": {"a": 7.586}, "sites": [["Ho", "8a", 0.125, 0.125, 0.125], ["Pt", "16d", 0.5, 0.5, 0.5]]}}, "measured": ["Measured at an unlisted temperature: a = 7.586 Å (Transactions of the Metallurgical Society of AIME 236, 1509, 1966; COD 1537883). The relaxed volume is 1.9% smaller."], "notes_on_the_results": {"notes": ["Relaxed HoPt₂: space group Fd-3m, 6 atoms in the primitive cell, 17.86 Å³ per atom, 17.21 g/cm³", "Neighbours: Ho has 12 Pt at 3.13 Å and 4 Ho at 3.26 Å. Pt has 6 Pt at 2.67 Å and 6 Ho at 3.13 Å [icosahedron].", "Formation energy: −1.331 eV per atom, from hcp Ho (space group P6_3/mmc, with weak ferromagnetic 5d moments in SCAN) and fcc Pt (space group Fm-3m, ferromagnetic in SCAN, unlike the real metal).", "Magnetism: no moments. No lower state came from starting with parallel spins. Ho's 4f moment is left out, since its 4f electrons are held in the core.", "Band gap (SCAN): none, so it is a metal. The density of states at the Fermi level, averaged over about 0.1 eV, is 0.46 per eV per atom."]}, "run_times": {"this_calculation": ["The learned potential PET-OMat, first guess at the structure, which DFT may not use (6 atoms): 7 s on 4 vCPUs (AMD EPYC).", "VASP, SCAN single point, 4 runs (6 atoms): from 33 s (6×6×6 k-mesh, light settings) to 89 s (6×6×6 k-mesh, spin-polarised, light settings) on 4 vCPUs (Intel Xeon), summing to 4.0 min.", "The learned potential PET-OMat, finite-difference Hessian to precondition DFT's relaxation (6 atoms): 6 s on 4 vCPUs (AMD EPYC).", "VASP, SCAN relaxation (6 atoms, 6×6×6 k-mesh, 4 steps): 3.0 min on 4 vCPUs (Intel Xeon).", "VASP, SCAN single point with band energies (6 atoms, 432 k-points, bands at 45 k-points): 2.5 min on 4 vCPUs (Intel Xeon).", "Together these used 39 vCPU-minutes."]}}